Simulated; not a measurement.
{"formula": "CaIn2O4", "space_group": "Fd-3m", "property": "self-trapping of a carrier as a small polaron", "of": {"carrier": "electron"}, "method": {"name": "r²SCAN supercell at one k-point, searched from several distortions in PBEsol, with the carrier's self-interaction avoided by taking its energy from an orbital of the distorted, neutral cell and its forces from a run with a twentieth of it", "program": "VASP 6.6.1, with our DFT code for the permittivities", "known_error": "In 34 cases in oxides and halides, of which only three were free holes, it agreed with measurement on whether a carrier traps itself."}, "notes": ["A starting distortion around a single atom was calculated for In, and for no other element.", "The remaining notes are on the crystal's structure and ground state.", "The gap in r²SCAN is typically 20 to 30% too narrow, by our tests."], "caution": "The crystal's structure or ground state is in some doubt; see the notes after the results.", "structure": {"origin_choice": 2, "cell": {"a": 9.28}, "sites": [["Ca", "8a", 0.125, 0.125, 0.125], ["In", "16d", 0.5, 0.5, 0.5], ["O", "32e", 0.264, 0.264, 0.264]], "relaxed_in": "r²SCAN", "starting_structure": "a calculated one from the Materials Project"}, "values": {"trapping_energy_eV": 0.0}, "ground_state": {"method": "r²SCAN", "program": "our DFT code", "energy_above_hull_meV_per_atom": 16, "magnetic_order": "none"}, "notes_on_the_results": {"notes": ["The supercell has 84 atoms, and its images lie 11.4 Å apart. In that cell, at one mean-value k-point, away from Γ, VASP relaxed two starting distortions with PBEsol, in which none bound the electron, and then the likeliest of them with r²SCAN. In r²SCAN, at that k-point, the undistorted cell's lowest empty orbital is 51% on O and 44% on In, counting only what lies within spheres about the atoms, which would miss much of it if it is s-like.", "No self-trapped electron was found. From the likeliest starting structure it spread too far to count as localised in both functionals, even when the forces that it exerts on the atoms were artificially increased. So the trapping energy is given as 0. A large polaron, wider than the cell, isn't ruled out.", "The remaining notes are on the crystal's structure and ground state.", "The crystal lies 16 meV per atom above another structure of this formula, one built by analogy with a form of SrIn₂O₄, in space group Pnma."]}, "run_times": {"this_property": ["Our DFT code, r²SCAN single point (14 atoms, 4×4×4 k-mesh): 6 s on 4 vCPUs (Intel Xeon).", "Our DFT code, r²SCAN DFPT Γ-point phonons, permittivity and Born charges with their ground state (14 atoms, 4×4×4 k-mesh, further k-points of its own for the field's response): 55 s on 4 vCPUs (Intel Xeon 6975P-C).", "pydefect, finite-size charge corrections: 3 s on 4 vCPUs (AMD EPYC)."]}}